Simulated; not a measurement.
{"formula": "Pa2S5", "space_group": "C2/c", "property": "effective masses", "method": {"name": "r²SCAN without spin–orbit coupling or phonons, as the bare bands' conductivity masses, averaged over each edge's carriers at 300 K", "program": "The DFT code and BoltzTraP2 26.3.1"}, "notes": ["A carrier's mass is the harmonic mean over directions.", "The distance to the next band is the least at one k-point, among the states within 0.1 eV of the edge.", "In reality an actinide's 5f bands are much changed by spin–orbit coupling and by correlation, which are left out, so the figures for any edge that is made of them are only a rough guide.", "Coordinates of k are in the reciprocal axes of the conventional cell.", "The remaining notes are on the crystal's structure and ground state.", "Few compounds of Pa have been made, so a missing competing phase is likelier than usual.", "With spin–orbit coupling a gap in r²SCAN is usually too narrow, so it needn't be nearer the real one than the gap without."], "caution": "Some of these results are doubtful; see the notes after them.", "structure": {"cell": {"a": 14.452, "b": 6.212, "c": 6.915, "beta": 96.65}, "sites": [["Pa", "8f", 0.1135, 0.2225, 0.0907], ["S", "4e", 0, 0.9226, 0.25], ["S", "8f", 0.0873, 0.384, 0.4281], ["S", "8f", 0.2194, 0.0823, 0.8219]], "relaxed_in": "r²SCAN", "starting_structure": "a calculated one from the Alexandria database"}, "values": {"electron_mass_mₑ": 6.1, "electron_masses_by_direction_mₑ": {"at 22° from [101]": 4.0, "at 17° from [10−1]": 7.1, "along b": 9.8}, "electron_density_of_states_mass_mₑ": 8.9, "effective_density_of_conduction_states_at_300_K_per_cm3": 6.7e+20, "conduction_bottom_at": "near k = (0, 0.48, 0)", "distance_to_the_next_conduction_band_eV": 0.0, "hole_mass_mₑ": 0.36, "hole_masses_by_direction_mₑ": {"at 6° from the normal to the bc plane": 0.19, "at 6° from c": 0.58, "along b": 0.67}, "hole_density_of_states_mass_mₑ": 0.4, "effective_density_of_valence_states_at_300_K_per_cm3": 6.3e+18, "valence_top_at": "Γ", "distance_to_the_next_valence_band_eV": 0.69}, "ground_state": {"method": "r²SCAN", "program": "dft", "energy_above_hull_meV_per_atom": 0, "magnetic_order": "none"}, "notes_on_the_results": {"notes": ["The conduction band comes within 0.02 eV of its bottom at Γ too.", "The gap of these bands, 0.51 eV, is well under HSE06's with spin–orbit coupling, 0.94, so a light band's mass is probably too light.", "The remaining notes are on the crystal's structure and ground state.", "At its size, the gap in r²SCAN is typically 20 to 40% too narrow, by our tests, and can be under half the real one."], "on_the_method": {"known_error": "We have no test on bands as narrow as its electrons', whose masses depend strongly on the functional, and whose real carriers often hop as small polarons."}}, "run_times": {"this_property": ["r²SCAN single point with band energies, 6 runs (14 atoms, 90 k-points): from 7 s (bands at 57 k-points) to 20 s (bands at 288 k-points) on 16 vCPUs, summing to 81 s.", "r²SCAN single point with band energies (14 atoms, 90 k-points, bands at 1 k-point): 16 s on 4 vCPUs (Intel Xeon).", "BoltzTraP2, band interpolation and Boltzmann transport (14 atoms, 14 bands, 703 irreducible k-points): 55 s on 4 vCPUs (AMD EPYC).", "Together these used 26 vCPU-minutes."]}}